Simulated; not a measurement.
{"series": "on 4H-SiC(0001), with one OH on each top Si atom: M(NMe₂)₄ binds at O–H and loses NMe₂ as HNMe₂", "what_changes": "the central atom M", "about": "These values are gathered from the members' own records, and the series may have further members that aren't given here. A pair of members is compared in the methods that have both. The methods disagree on it if two put it in opposite orders, each by more than any stated margin, and it's otherwise too close to tell if one is within that margin. Signs are counted likewise. A percentage is null where the mean size is within the margin. Agreement between methods doesn't show that they're right.", "quantities": [{"quantity": "the barrier from the lowest earlier minimum on the surface to the saddle, in eV", "methods_and_checks": ["Plane-wave PAW DFT on slabs in the DFT code, with no zero-point terms. A learned potential proposed the structures, r²SCAN+rVV10 converged them, and any other method is a single point on those. This sort of step missed our check against measurements. Against 4 measured apparent activation energies, of silanes with silica's OH and of water with Al–CH₃, with zero-point terms added, r²SCAN+rVV10 was off by 0.27 eV on average (31% of their mean size), and too low in 2. On the same structures the error was 0.26 eV (30%) in HSE06-D3(BJ), 0.28 eV (33%) in rev-vdW-DF2, 0.48 eV (56%) in RPBE. Of 5 differences over 0.3 eV between those cases, r²SCAN+rVV10 had the right sign in 3, and was off by 0.45 eV (55%) on average. One reference was measured in supercritical CO₂, and one is our slope through two measured rates. No barrier of a metal precursor, or on a nitride, was checked. As a rough test of energies, one molecule's ligand exchanges in r²SCAN+rVV10 released this share of a whole cycle's measured heat, which includes the film's condensation: 72% for Al₂O₃. RPBE has no dispersion term, so can put a state that dispersion binds, as it does a large adsorbed molecule, far too high. The methods' agreement is therefore also counted without it."], "members": [{"member": "Hf", "note": "Its own record lists a doubt.", "r²SCAN+rVV10": 0.15, "HSE06-D3(BJ)": 0.2, "rev-vdW-DF2": 0.18, "RPBE": 0.47, "ωB97M-V": 0.21}, {"member": "Ti", "note": "Its own record lists a doubt.", "r²SCAN+rVV10": 0.19, "HSE06-D3(BJ)": 0.23, "rev-vdW-DF2": 0.17, "RPBE": 0.56, "ωB97M-V": 0.33}], "agreement": {"margin": 0.03, "all methods but RPBE": {"on_each_member's_sign": {"agree": 2, "disagree": 0}, "on_each_pair's_order": {"agree": 0, "disagree": 0, "too_close_to_tell": 1}}, "all methods": {"on_each_member's_sign": {"agree": 2, "disagree": 0}, "on_each_pair's_order": {"agree": 0, "disagree": 0, "too_close_to_tell": 1}}, "HSE06-D3(BJ) against r²SCAN+rVV10": {"on_each_member's_sign": {"agree": 2, "disagree": 0}, "on_each_pair's_order": {"agree": 0, "disagree": 0, "too_close_to_tell": 1}, "mean_difference": 0.045, "mean_absolute_difference_as_percent_of_the_mean_size": 26.5, "mean_absolute_difference_in_changes_between_members_as_percent_of_their_mean_size": 25.0}, "rev-vdW-DF2 against r²SCAN+rVV10": {"on_each_member's_sign": {"agree": 2, "disagree": 0}, "on_each_pair's_order": {"agree": 0, "disagree": 0, "too_close_to_tell": 1}, "mean_difference": 0.005, "mean_absolute_difference_as_percent_of_the_mean_size": 14.7, "mean_absolute_difference_in_changes_between_members_as_percent_of_their_mean_size": 125.0}, "ωB97M-V against r²SCAN+rVV10": {"on_each_member's_sign": {"agree": 2, "disagree": 0}, "on_each_pair's_order": {"agree": 1, "disagree": 0}, "mean_difference": 0.1, "mean_absolute_difference_as_percent_of_the_mean_size": 58.8, "mean_absolute_difference_in_changes_between_members_as_percent_of_their_mean_size": 200.0}, "RPBE against r²SCAN+rVV10": {"on_each_member's_sign": {"agree": 2, "disagree": 0}, "on_each_pair's_order": {"agree": 1, "disagree": 0}, "mean_difference": 0.345, "mean_absolute_difference_as_percent_of_the_mean_size": 202.9, "mean_absolute_difference_in_changes_between_members_as_percent_of_their_mean_size": 125.0}}}, {"quantity": "the largest rise on the whole way from the reactants to the products, any desorption included, in eV", "methods_and_checks": ["Plane-wave PAW DFT on slabs in the DFT code, with no zero-point terms. A learned potential proposed the structures, r²SCAN+rVV10 converged them, and any other method is a single point on those. This sort of step missed our check against measurements. Against 4 measured apparent activation energies, of silanes with silica's OH and of water with Al–CH₃, with zero-point terms added, r²SCAN+rVV10 was off by 0.27 eV on average (31% of their mean size), and too low in 2. On the same structures the error was 0.26 eV (30%) in HSE06-D3(BJ), 0.28 eV (33%) in rev-vdW-DF2, 0.48 eV (56%) in RPBE. Of 5 differences over 0.3 eV between those cases, r²SCAN+rVV10 had the right sign in 3, and was off by 0.45 eV (55%) on average. One reference was measured in supercritical CO₂, and one is our slope through two measured rates. No barrier of a metal precursor, or on a nitride, was checked. As a rough test of energies, one molecule's ligand exchanges in r²SCAN+rVV10 released this share of a whole cycle's measured heat, which includes the film's condensation: 72% for Al₂O₃. RPBE has no dispersion term, so can put a state that dispersion binds, as it does a large adsorbed molecule, far too high. The methods' agreement is therefore also counted without it."], "members": [{"member": "Hf", "note": "Its own record lists a doubt.", "r²SCAN+rVV10": 0.15, "HSE06-D3(BJ)": 0.2, "rev-vdW-DF2": 0.18, "RPBE": 1.88, "ωB97M-V": 0.21}, {"member": "Ti", "note": "Its own record lists a doubt.", "r²SCAN+rVV10": 0.19, "HSE06-D3(BJ)": 0.23, "rev-vdW-DF2": 0.17, "RPBE": 1.83, "ωB97M-V": 0.33}], "agreement": {"margin": 0.03, "all methods but RPBE": {"on_each_member's_sign": {"agree": 2, "disagree": 0}, "on_each_pair's_order": {"agree": 0, "disagree": 0, "too_close_to_tell": 1}}, "all methods": {"on_each_member's_sign": {"agree": 2, "disagree": 0}, "on_each_pair's_order": {"agree": 0, "disagree": 1}}, "HSE06-D3(BJ) against r²SCAN+rVV10": {"on_each_member's_sign": {"agree": 2, "disagree": 0}, "on_each_pair's_order": {"agree": 0, "disagree": 0, "too_close_to_tell": 1}, "mean_difference": 0.045, "mean_absolute_difference_as_percent_of_the_mean_size": 26.5, "mean_absolute_difference_in_changes_between_members_as_percent_of_their_mean_size": 25.0}, "rev-vdW-DF2 against r²SCAN+rVV10": {"on_each_member's_sign": {"agree": 2, "disagree": 0}, "on_each_pair's_order": {"agree": 0, "disagree": 0, "too_close_to_tell": 1}, "mean_difference": 0.005, "mean_absolute_difference_as_percent_of_the_mean_size": 14.7, "mean_absolute_difference_in_changes_between_members_as_percent_of_their_mean_size": 125.0}, "ωB97M-V against r²SCAN+rVV10": {"on_each_member's_sign": {"agree": 2, "disagree": 0}, "on_each_pair's_order": {"agree": 1, "disagree": 0}, "mean_difference": 0.1, "mean_absolute_difference_as_percent_of_the_mean_size": 58.8, "mean_absolute_difference_in_changes_between_members_as_percent_of_their_mean_size": 200.0}, "RPBE against r²SCAN+rVV10": {"on_each_member's_sign": {"agree": 2, "disagree": 0}, "on_each_pair's_order": {"agree": 0, "disagree": 1}, "mean_difference": 1.69, "mean_absolute_difference_as_percent_of_the_mean_size": 991.2, "mean_absolute_difference_in_changes_between_members_as_percent_of_their_mean_size": 225.0}}}, {"quantity": "the saddle's energy from the gas, in eV", "methods_and_checks": ["Plane-wave PAW DFT on slabs in the DFT code, with no zero-point terms. A learned potential proposed the structures, r²SCAN+rVV10 converged them, and any other method is a single point on those. This sort of step missed our check against measurements. Against 4 measured apparent activation energies, of silanes with silica's OH and of water with Al–CH₃, with zero-point terms added, r²SCAN+rVV10 was off by 0.27 eV on average (31% of their mean size), and too low in 2. On the same structures the error was 0.26 eV (30%) in HSE06-D3(BJ), 0.28 eV (33%) in rev-vdW-DF2, 0.48 eV (56%) in RPBE. Of 5 differences over 0.3 eV between those cases, r²SCAN+rVV10 had the right sign in 3, and was off by 0.45 eV (55%) on average. One reference was measured in supercritical CO₂, and one is our slope through two measured rates. No barrier of a metal precursor, or on a nitride, was checked. As a rough test of energies, one molecule's ligand exchanges in r²SCAN+rVV10 released this share of a whole cycle's measured heat, which includes the film's condensation: 72% for Al₂O₃. RPBE has no dispersion term, so can put a state that dispersion binds, as it does a large adsorbed molecule, far too high. The methods' agreement is therefore also counted without it."], "members": [{"member": "Hf", "note": "Its own record lists a doubt.", "r²SCAN+rVV10": -0.74, "HSE06-D3(BJ)": -0.65, "rev-vdW-DF2": -0.5, "RPBE": 1.88, "ωB97M-V": -0.71}, {"member": "Ti", "note": "Its own record lists a doubt.", "r²SCAN+rVV10": -0.55, "HSE06-D3(BJ)": -0.51, "rev-vdW-DF2": -0.43, "RPBE": 1.23, "ωB97M-V": -0.49}], "agreement": {"margin": 0.03, "all methods but RPBE": {"on_each_member's_sign": {"agree": 2, "disagree": 0}, "on_each_pair's_order": {"agree": 1, "disagree": 0}}, "all methods": {"on_each_member's_sign": {"agree": 0, "disagree": 2}, "on_each_pair's_order": {"agree": 0, "disagree": 1}}, "HSE06-D3(BJ) against r²SCAN+rVV10": {"on_each_member's_sign": {"agree": 2, "disagree": 0}, "on_each_pair's_order": {"agree": 1, "disagree": 0}, "mean_difference": 0.065, "mean_absolute_difference_as_percent_of_the_mean_size": 10.1, "mean_absolute_difference_in_changes_between_members_as_percent_of_their_mean_size": 26.3}, "rev-vdW-DF2 against r²SCAN+rVV10": {"on_each_member's_sign": {"agree": 2, "disagree": 0}, "on_each_pair's_order": {"agree": 1, "disagree": 0}, "mean_difference": 0.18, "mean_absolute_difference_as_percent_of_the_mean_size": 27.9, "mean_absolute_difference_in_changes_between_members_as_percent_of_their_mean_size": 63.2}, "ωB97M-V against r²SCAN+rVV10": {"on_each_member's_sign": {"agree": 2, "disagree": 0}, "on_each_pair's_order": {"agree": 1, "disagree": 0}, "mean_difference": 0.045, "mean_absolute_difference_as_percent_of_the_mean_size": 7.0, "mean_absolute_difference_in_changes_between_members_as_percent_of_their_mean_size": 15.8}, "RPBE against r²SCAN+rVV10": {"on_each_member's_sign": {"agree": 0, "disagree": 2}, "on_each_pair's_order": {"agree": 0, "disagree": 1}, "mean_difference": 2.2, "mean_absolute_difference_as_percent_of_the_mean_size": 341.1, "mean_absolute_difference_in_changes_between_members_as_percent_of_their_mean_size": 442.1}}}, {"quantity": "the adsorption energy, in eV", "methods_and_checks": ["Plane-wave PAW DFT on slabs in the DFT code, with no zero-point terms. A learned potential proposed the structures, r²SCAN+rVV10 converged them, and any other method is a single point on those. This sort of step missed our check against measurements. Against 4 measured apparent activation energies, of silanes with silica's OH and of water with Al–CH₃, with zero-point terms added, r²SCAN+rVV10 was off by 0.27 eV on average (31% of their mean size), and too low in 2. On the same structures the error was 0.26 eV (30%) in HSE06-D3(BJ), 0.28 eV (33%) in rev-vdW-DF2, 0.48 eV (56%) in RPBE. Of 5 differences over 0.3 eV between those cases, r²SCAN+rVV10 had the right sign in 3, and was off by 0.45 eV (55%) on average. One reference was measured in supercritical CO₂, and one is our slope through two measured rates. No barrier of a metal precursor, or on a nitride, was checked. As a rough test of energies, one molecule's ligand exchanges in r²SCAN+rVV10 released this share of a whole cycle's measured heat, which includes the film's condensation: 72% for Al₂O₃. RPBE has no dispersion term, so can put a state that dispersion binds, as it does a large adsorbed molecule, far too high. The methods' agreement is therefore also counted without it."], "members": [{"member": "Hf", "note": "Its own record lists a doubt.", "r²SCAN+rVV10": -0.9, "HSE06-D3(BJ)": -0.85, "rev-vdW-DF2": -0.68, "RPBE": 1.42, "ωB97M-V": -0.92}, {"member": "Ti", "note": "Its own record lists a doubt.", "r²SCAN+rVV10": -0.74, "HSE06-D3(BJ)": -0.74, "rev-vdW-DF2": -0.6, "RPBE": 0.68, "ωB97M-V": -0.82}], "agreement": {"margin": 0.03, "all methods but RPBE": {"on_each_member's_sign": {"agree": 2, "disagree": 0}, "on_each_pair's_order": {"agree": 1, "disagree": 0}}, "all methods": {"on_each_member's_sign": {"agree": 0, "disagree": 2}, "on_each_pair's_order": {"agree": 0, "disagree": 1}}, "HSE06-D3(BJ) against r²SCAN+rVV10": {"on_each_member's_sign": {"agree": 2, "disagree": 0}, "on_each_pair's_order": {"agree": 1, "disagree": 0}, "mean_difference": 0.025, "mean_absolute_difference_as_percent_of_the_mean_size": 3.0, "mean_absolute_difference_in_changes_between_members_as_percent_of_their_mean_size": 31.3}, "rev-vdW-DF2 against r²SCAN+rVV10": {"on_each_member's_sign": {"agree": 2, "disagree": 0}, "on_each_pair's_order": {"agree": 1, "disagree": 0}, "mean_difference": 0.18, "mean_absolute_difference_as_percent_of_the_mean_size": 22.0, "mean_absolute_difference_in_changes_between_members_as_percent_of_their_mean_size": 50.0}, "ωB97M-V against r²SCAN+rVV10": {"on_each_member's_sign": {"agree": 2, "disagree": 0}, "on_each_pair's_order": {"agree": 1, "disagree": 0}, "mean_difference": -0.05, "mean_absolute_difference_as_percent_of_the_mean_size": 6.1, "mean_absolute_difference_in_changes_between_members_as_percent_of_their_mean_size": 37.5}, "RPBE against r²SCAN+rVV10": {"on_each_member's_sign": {"agree": 0, "disagree": 2}, "on_each_pair's_order": {"agree": 0, "disagree": 1}, "mean_difference": 1.87, "mean_absolute_difference_as_percent_of_the_mean_size": 228.0, "mean_absolute_difference_in_changes_between_members_as_percent_of_their_mean_size": 562.5}}}, {"quantity": "the reaction energy, in eV", "methods_and_checks": ["Plane-wave PAW DFT on slabs in the DFT code, with no zero-point terms. A learned potential proposed the structures, r²SCAN+rVV10 converged them, and any other method is a single point on those. This sort of step missed our check against measurements. Against 4 measured apparent activation energies, of silanes with silica's OH and of water with Al–CH₃, with zero-point terms added, r²SCAN+rVV10 was off by 0.27 eV on average (31% of their mean size), and too low in 2. On the same structures the error was 0.26 eV (30%) in HSE06-D3(BJ), 0.28 eV (33%) in rev-vdW-DF2, 0.48 eV (56%) in RPBE. Of 5 differences over 0.3 eV between those cases, r²SCAN+rVV10 had the right sign in 3, and was off by 0.45 eV (55%) on average. One reference was measured in supercritical CO₂, and one is our slope through two measured rates. No barrier of a metal precursor, or on a nitride, was checked. As a rough test of energies, one molecule's ligand exchanges in r²SCAN+rVV10 released this share of a whole cycle's measured heat, which includes the film's condensation: 72% for Al₂O₃. RPBE has no dispersion term, so can put a state that dispersion binds, as it does a large adsorbed molecule, far too high. The methods' agreement is therefore also counted without it."], "members": [{"member": "Hf", "note": "Its own record lists a doubt.", "r²SCAN+rVV10": -2.05, "HSE06-D3(BJ)": -2.03, "rev-vdW-DF2": -1.74, "RPBE": 0.01, "ωB97M-V": -2.19}, {"member": "Ti", "note": "Its own record lists a doubt.", "r²SCAN+rVV10": -1.03, "HSE06-D3(BJ)": -1.09, "rev-vdW-DF2": -0.83, "RPBE": 0.44, "ωB97M-V": -1.13}], "agreement": {"margin": 0.03, "all methods but RPBE": {"on_each_member's_sign": {"agree": 2, "disagree": 0}, "on_each_pair's_order": {"agree": 1, "disagree": 0}}, "all methods": {"on_each_member's_sign": {"agree": 0, "disagree": 1, "too_close_to_tell": 1}, "on_each_pair's_order": {"agree": 1, "disagree": 0}}, "HSE06-D3(BJ) against r²SCAN+rVV10": {"on_each_member's_sign": {"agree": 2, "disagree": 0}, "on_each_pair's_order": {"agree": 1, "disagree": 0}, "mean_difference": -0.02, "mean_absolute_difference_as_percent_of_the_mean_size": 2.6, "mean_absolute_difference_in_changes_between_members_as_percent_of_their_mean_size": 7.8}, "rev-vdW-DF2 against r²SCAN+rVV10": {"on_each_member's_sign": {"agree": 2, "disagree": 0}, "on_each_pair's_order": {"agree": 1, "disagree": 0}, "mean_difference": 0.255, "mean_absolute_difference_as_percent_of_the_mean_size": 16.6, "mean_absolute_difference_in_changes_between_members_as_percent_of_their_mean_size": 10.8}, "ωB97M-V against r²SCAN+rVV10": {"on_each_member's_sign": {"agree": 2, "disagree": 0}, "on_each_pair's_order": {"agree": 1, "disagree": 0}, "mean_difference": -0.12, "mean_absolute_difference_as_percent_of_the_mean_size": 7.8, "mean_absolute_difference_in_changes_between_members_as_percent_of_their_mean_size": 3.9}, "RPBE against r²SCAN+rVV10": {"on_each_member's_sign": {"agree": 0, "disagree": 1, "too_close_to_tell": 1}, "on_each_pair's_order": {"agree": 1, "disagree": 0}, "mean_difference": 1.76, "mean_absolute_difference_as_percent_of_the_mean_size": 114.6, "mean_absolute_difference_in_changes_between_members_as_percent_of_their_mean_size": 57.8}}}]}